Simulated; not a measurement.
{"formula": "Li2BaSiS4", "space_group": "I-42m", "property": "refractive index and optical absorption", "method": {"name": "r²SCAN by independent particles, moved to HSE06's gap, without excitons, local fields, phonons or spin–orbit coupling", "program": "dft", "known_error": "In our tests on 54 crystals with direct gaps over 1.2 eV, it missed the refractive index measured below the gap by 3% on average, while Abbe numbers were about a quarter too high, and absorption near the edge was often only half the measured."}, "notes": ["The onsets share the error of HSE06's gap. In our tests on 150 semiconductors to which it gave 1 to 4 eV, HSE06 missed the measured gap by 0.3 eV on average, and was up to about 1 eV too narrow in ionic ones.", "Coordinates of k are in the reciprocal axes of the conventional cell.", "The remaining notes are on the crystal's structure and ground state.", "The gap in r²SCAN is typically 20 to 30% too narrow, by our tests."], "structure": {"cell": {"a": 6.603, "c": 8.078}, "sites": [["Li", "4d", 0, 0.5, 0.25], ["Ba", "2a", 0, 0, 0], ["Si", "2b", 0, 0, 0.5], ["S", "8i", 0.1863, 0.1863, 0.3471]], "relaxed_in": "r²SCAN", "starting_structure": "a calculated one, made by putting other elements into a structure from the Materials Project or the Crystallography Open Database and relaxing it with the learned potential PET-OMat"}, "values": {"refractive_index_at_long_wavelengths": 2.09, "electronic_permittivity": 4.37, "refractive_index_at_589_nm": 2.16, "birefringence_at_long_wavelengths": 0.0, "birefringence_at_589_nm": 0.0, "abbe_number": 24, "onset_of_direct_absorption_at_1_per_μm_eV": 4.81, "onset_above_band_gap_eV": 1.11, "onset_of_direct_absorption_at_10_per_μm_eV": 4.98, "direct_absorption_at_589_nm_per_μm": 0, "efficiency_of_an_ideal_solar_cell_0.5_μm_thick_by_direct_absorption_percent": 0.0}, "ground_state": {"method": "r²SCAN", "program": "dft", "energy_above_hull_meV_per_atom": 0, "magnetic_order": "none"}, "notes_on_the_results": {"notes": ["Every transition is moved up by 0.59 eV, which makes the least direct gap 3.71 eV, as in HSE06. That is also its band gap.", "The transition across r²SCAN's least direct gap, at the zone-boundary point k = (0, 0, 1), is forbidden or nearly so: its Kane energy 2|p|²/m is under 0.01 eV. The first transition at that point whose mean Kane energy is 1 eV or more lies 1.61 eV higher.", "Direct absorption that is under 1 per μm, but can still matter in a thick piece, begins at the least direct gap of 3.71 eV.", "The polarisations' onsets lie close together: their spread, from where one reaches 1 per μm to where all do, is 0.08 eV.", "Up to 11 eV, the mean ε₂, smoothed by 0.1 eV, has a peak of 8.7 at 7.5 eV."]}, "run_times": {"this_property": ["HSE06 single point with band energies (8 atoms, 3×3×3 k-mesh, bands at 4 k-points): 7 s on 16 vCPUs (AMD EPYC).", "r²SCAN single point with independent-particle optics (8 atoms, 5×5×5 k-mesh, 61 bands, k·p interpolation between the k-points): 24 s on 4 vCPUs (AMD EPYC).", "r²SCAN single point with independent-particle optics (8 atoms, 5×5×5 k-mesh, 1 k-point for the optics, 21 empty bands): 8 s on 4 vCPUs (AMD EPYC).", "Together these used 4.0 vCPU-minutes."]}}